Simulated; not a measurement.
{"formula": "VF4", "space_group": "Cmmm", "property": "relaxed structure and formation energy", "method": {"name": "r²SCAN+U+rVV10 (U = 1 eV on V)", "program": "dft", "known_error": "On oxides and halides with a U in our tests, it missed measured formation enthalpies by 0.03 eV per atom and volumes by 2% on average; but in 131 F-rich crystals, r²SCAN+rVV10, mostly without a U, made every volume smaller than the measured one, by 6% on average. Its competing phases and elements may have used any of our builds. Put on one zero, their energies agreed within 0.13 meV per atom in nine of ten, but about one magnetic run in fifty ended in another state."}, "notes": ["A learned potential took the relaxation's first steps, and DFT finished it. No distortion of lower symmetry was looked for, except any that an order of spins or orbitals brings, so the crystal may be unstable against one.", "The hull is built from a list of measured and predicted phases of these elements, in the same method. Most of those were relaxed by a learned potential and then loosely by DFT, which in a few left the potential's cell as it was.", "The energies of the metals with a U, and of O₂, F₂ and Cl₂, each have a shift that is fitted to measured formation enthalpies.", "In our tests on fluorides of Cr and Co, the method favoured the metal's higher valence by about 0.2 eV per metal atom, which bears on the energy above the hull.", "A label such as F1 counts that element's sites, in the structure's order.", "The formation energy is relative to V's fitted energy and F₂'s fitted energy.", "In our tests on five chlorides and bromides, the gap in r²SCAN with a U was up to 1.5 eV too narrow. We have tested no fluoride, whose gap may be several eV too narrow.", "r²SCAN+U+rVV10 can choose the wrong magnetic order, or give one to a crystal that really has none.", "A U can give moments to a compound with one d electron that really has none, as it does the metal SrVO₃, and VO₂, whose ions really pair."], "caution": "Some of these results are doubtful; see the notes after them.", "structure": {"cell": {"a": 5.751, "b": 7.081, "c": 3.019}, "sites": [["V", "2a", 0, 0, 0], ["F", "4h", 0.2111, 0, 0.5], ["F", "4i", 0, 0.2449, 0]], "relaxed_in": "r²SCAN+U+rVV10 (U = 1 eV on V)", "before_relaxation": {"source": "a calculated one from the Materials Project", "space_group": "Cmmm", "cell": {"a": 5.664, "b": 7.542, "c": 3.023}, "sites": [["V", "2a", 0, 0, 0], ["F", "4h", 0.2155, 0, 0.5], ["F", "4i", 0, 0.2313, 0]]}}, "values": {"formation_energy_eV_per_atom": -2.929, "energy_above_hull_meV_per_atom": 52, "band_gap_eV": 2.13, "gap_is_direct": false, "least_direct_gap_eV": 2.19, "density_g_per_cm3": 3.43, "volume_Å3_per_atom": 12.3, "magnetic_order": "ferromagnetic", "kind_of_order_is_decided_in_this_method": false, "net_moment_μB_per_formula_unit": 1.0, "dimensions_of_bonding": 1, "is_polar": false, "nearest_neighbours_Å": {"V–F": 1.73}, "neighbours": {"V": "6 F (2 at 1.73 and 4 at 1.94 Å) [VF₆ octahedron, uneven bonds, angles 78 to 102°]", "F1": "2 V at 1.94 Å (102° apart)", "F2": "1 V at 1.73 Å"}, "shortest_distances_of_other_pairs_Å": {"V–V": 3.02}, "lowest_mixture_of_other_formulas": [{"formula": "V2F7", "space_group": "Imma", "share_of_atoms": 0.6, "formation_energy_eV_per_atom": -3.058, "structure_is_from": "the Materials Project"}, {"formula": "VF5", "space_group": "Pnma", "share_of_atoms": 0.4, "formation_energy_eV_per_atom": -2.775, "structure_is_from": "the Materials Project"}], "energy_above_that_mixture_meV_per_atom": 15}, "measured": ["Measured on VF4 (hexagonal): density 3150 kg/m³.", "Measured on VF4 (P21/m): density 3.15 g/cm³.", "Measured on VF4 (P21/c): formation enthalpy -335.4 kcal/mol (298 K).", "Measured on VF4 (hexagonal): formation enthalpy -1403.3 kJ/mol (298 K).", "Measured on VF4 (P21/c): volume 12.83 Å³/atom (diffraction)."], "notes_on_the_results": {"notes": ["Through its 6 F, V shares edges with 2 V.", "The strongest bonds, judged by their lengths, form chains, and the shortest contact between those is F–F at 2.88 Å.", "The crystal lies 52 meV per atom above another structure of this formula, a measured one (COD 1539645) in space group P2_1/c. That structure has a formation energy of −2.982 eV per atom and 12.0 Å³ per atom, and is listed with 10 atoms in its primitive cell. On its own mesh of k-points, that structure's gap is 2.1 eV in r²SCAN+U+rVV10 (a full calculation may find another magnetic order, and a gap that differs by about 1 eV).", "The magnetic order is undecided, since the lowest states are too close to rank with confidence.", "Occupations of the d shells' natural orbitals, out of 1 for each spin, with U = 1 eV on V: V, majority 0.99, 0.33, 0.23, 0.22 × 2 and minority 0.29, 0.22, 0.19, 0.18, 0.08.", "The electrons with a U may settle in several states, and this is the lowest that a search found in this cell.", "The band gap is indirect, from a point near k = (0.62, 0.1, 0.19) to the zone-boundary point k = (0, 1, 0.5). Both edges of the gap belong to the majority spin. The least direct gap within one spin lies at a point near k = (0.71, 0, 0.19). Here k is in the reciprocal axes of the conventional cell."]}, "run_times": {"relaxation_and_ground_state": ["The learned potential PET-OMat, first guess at the structure, which DFT may not use (5 atoms): 8 s on 4 vCPUs (AMD EPYC).", "r²SCAN+U+rVV10 single point, 14 runs: from 4 s (5 atoms, 144 k-points, light settings) to 9 s (10 atoms, 72 k-points, spin-polarised, light settings) on 4 vCPUs (AMD EPYC), summing to 90 s.", "r²SCAN+U+rVV10 single point (20 atoms, 48 k-points, spin-polarised, light settings): 6 s on 16 vCPUs (AMD EPYC).", "r²SCAN+U+rVV10 search for the lowest filling of the orbitals, 2 runs (5 atoms, spin-polarised, light settings): 5 s (45 k-points) and 5 s (54 k-points) on 4 vCPUs (AMD EPYC).", "r²SCAN+U+rVV10 relaxation, 2 runs (5 atoms, spin-polarised): 6 s (144 k-points, 2 steps) and 14 s (120 k-points, 11 steps) on 4 vCPUs (AMD EPYC).", "r²SCAN+U+rVV10 relaxation, 3 runs (spin-polarised, 2 steps): from 7 s (5 atoms, 588 k-points) to 10 s (10 atoms, 320 k-points) on 16 vCPUs (AMD EPYC), summing to 25 s.", "r²SCAN+U+rVV10 single point with band energies (5 atoms, 640 k-points, bands at 167 k-points, spin-polarised): 9 s on 16 vCPUs (AMD EPYC).", "r²SCAN+U+rVV10 single point with band energies (5 atoms, 640 k-points, bands at 43 k-points, spin-polarised): 11 s on 4 vCPUs (AMD EPYC).", "Together these used 20 vCPU-minutes."]}}